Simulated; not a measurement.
{"what": "The passage of one Cd atom through monolayer 1H-MoSe₂ with one Mo vacancy.", "series": ["Metals through monolayer 1H-MoSe₂ with one Mo vacancy (the metal changes)", "Cd through openings in monolayer 1H-MoSe₂ (the opening changes)", "Cd through sheets with one metal vacancy (the sheet changes)"], "method": "Plane-wave PAW DFT in our DFT code, with a smooth cutoff about 450 eV, Gaussian smearing of 0.01 eV, a dipole correction and a search for lower electronic states at each minimum and top. Structures, and every value that names no other method, are from r²SCAN+rVV10 on Γ alone, at its own lattice constant. The values of HSE06+rVV10, rev-vdW-DF2, RPBE are single points at those structures, and not their own minima or saddles. HSE06's rVV10 has our DFT code's own fitted damping. RPBE has no dispersion. Each value under energies includes the change that r²SCAN+rVV10 gave on a Γ-centred 3×3 k-mesh. The periodic cell is neutral, with one guest, and the sheet free-standing, with no substrate, metal film or field. Energies are static, with no zero-point or thermal terms, and with collinear spin and no spin–orbit coupling.", "search": "The learned potential PET-MAD-S 1.6 proposed the structures: it dropped the atom on up to ten spots of each face (or of one, where they're alike) and put it at 16 random places in the sheet, all within 2.5 Å of the defect's middle, and relaxed 2 ways through, of which 1 had its minima relaxed in DFT. The minima and tops given here were then relaxed in r²SCAN+rVV10, with every atom free and the cell fixed, the tops by a climbing elastic band. The atom was also dropped into the widest channel in r²SCAN+rVV10 itself. The path is the lowest over all those hops, which may be joined through copies by symmetry. Hops that looked far lower than the highest weren't climbed. No path was tried on which the atom stays behind in place of one of the sheet's, so a lower route may exist.", "lab_check": "The barriers are unchecked, as we found no measured one for a metal's passage through a known opening. Against related measurements, mostly on supported sheets or bulk crystals, r²SCAN+rVV10 missed two of our marks. Taking a top under the free atom's energy plus 0.3 eV as passable, it gave 4 of 5 reported outcomes (3 of them inferred with DFT's help), but not the only one that was blocked, Au at bilayer silica. For K on graphene it gave a binding 46% (0.46 eV) stronger, and a height just over 7% lower, than those on graphite, against marks of 25% and 7%. It met our marks on 6 bond lengths in graphene's holes (1.2% off on average; 4 are EXAFS fits of N-doped carbon powders) and on adatoms' sites and magnetism (5 of 6 right, but not Co's site).", "known_errors": "The search can miss a lower path or minimum. A second one, with other random starts and twice the effort, moved 5 of 58 random cases' barriers by over 0.1 eV: one down by 0.4 eV (53%), and four up by 8 to 14%. Another learned potential led DFT to a barrier over 0.1 eV lower in 2 of 27 (by 4 to 5%), and to such a deeper minimum in 1 of 28 (by 7% of its binding). Cells about twice as large moved 10 barriers by 0.05 eV on average (1.5% of their mean, but 45% of the smallest), and their binding energies by up to 7%, though the cases that depend most on the k-mesh weren't among them. In 4 cases VASP, on the same structures, differed by up to 0.02 eV in the barrier (at most 8%) and up to 0.13 eV in the binding energy (29% of that one).", "definitions": "A minimum counts if the guest has pulled none of the sheet's atoms from its place and lies within 3.3 Å of the defect's axis, or else only where no other was found. A landing is the lowest such one that an atom dropped from that side relaxed into, which can lie within the sheet, or at which the proposed paths stopped at over 2.2 Å from the middle on that side, if the way from there has the same top. A barrier is the path's top over that landing, so it leaves out the energy to get away again afterwards. The binding energy is the free atom's and the empty sheet's, less that of the deepest minimum that counts, which needn't lie on the path. A height is over the sheet's middle plane, as that lies about the atom. The solid metal is hcp Cd.", "empty_sheet": {"cell": "Mo26Se54", "unstrained_lattice_constant_A": 3.304, "faces_are_alike": true, "widest_straight_channel_radius_to_the_nuclei_A": 1.9, "cell_moment_muB": {"r²SCAN+rVV10": 4.0, "HSE06+rVV10": 4.0, "rev-vdW-DF2": 4.0, "RPBE": 4.0}, "highest_filled_and_lowest_empty_level_from_the_upper_vacuum_eV": {"r²SCAN+rVV10": [-5.33, -4.96], "HSE06+rVV10": [-5.62, -4.79]}, "about": "This is the lowest form that was found from starts near the plain cut. One whose atoms have hopped to other sites could be lower.", "largest_move_as_the_opening_relaxed_A": 0.11}, "free_atom_moment_muB": {"r²SCAN+rVV10": 0.0, "HSE06+rVV10": 0.0, "rev-vdW-DF2": 0.0, "RPBE": 0.0}, "outcome": "From above the atom relaxes as far as it does from below, so no barrier was found on the way in. What holds it back is the depth of its minimum. Another drop stopped further out, at a height of 3.6 Å and 1.9 eV higher in r²SCAN+rVV10, and the hop in from there wasn't climbed. In r²SCAN+rVV10 the opening holds the atom 2.3 eV more tightly than the perfect sheet does, so getting away costs more than passing.", "energies": {"barrier_from_above_eV": {"r²SCAN+rVV10": 0.0}, "binding_energy_eV": {"r²SCAN+rVV10": 2.58, "HSE06+rVV10": 2.89, "rev-vdW-DF2": 1.73, "RPBE": 1.0}, "deepest_minimum_over_the_solid_metal_eV": {"r²SCAN+rVV10": -1.25}, "deepest_minimum_over_an_adatom_on_the_perfect_sheet_eV": {"r²SCAN+rVV10": -2.33, "HSE06+rVV10": -2.62, "rev-vdW-DF2": -1.56, "RPBE": -1.16}}, "agreement": {"binding_energy": "The 4 functionals span 1.89 eV (73% of r²SCAN+rVV10's value), and agree on the sign."}, "landing_from_above": {"height_A": 0.0, "nearest_neighbours_A": {"Se": [2.73, 2.73, 2.73, 2.73, 2.73, 2.73]}, "guest_hirshfeld_moment_muB": 0.05, "guest_bader_charge_e": 0.79, "largest_move_of_a_sheet_atom_A": 0.35, "cell_moment_muB": {"r²SCAN+rVV10": 2.0, "HSE06+rVV10": 2.0, "rev-vdW-DF2": 2.0, "RPBE": 2.0}, "highest_filled_and_lowest_empty_level_from_the_upper_vacuum_eV": {"r²SCAN+rVV10": [-5.34, -5.05], "HSE06+rVV10": [-5.65, -4.92]}}, "structures": {"about": "Cartesian positions in Å, from r²SCAN+rVV10, of the guest and of 24 of the sheet's atoms about its way.", "cell": [[14.866, 8.583, 0.0], [-14.866, 8.583, 0.0], [0.0, 0.0, 17.0]], "empty": ["Mo 3.31 0.01 0.00", "Se 4.94 -0.96 1.66", "Se 4.94 -0.96 -1.66", "Se -3.25 1.88 1.64", "Se -3.25 1.88 -1.64", "Se 1.57 -0.91 1.59", "Se 1.57 -0.91 -1.59", "Mo -1.61 2.92 0.00", "Se 0.03 1.91 1.59", "Se 0.03 1.91 -1.59", "Mo 1.69 2.92 0.00", "Se 3.31 1.91 1.66", "Se 3.31 1.91 -1.66", "Se 1.66 4.81 1.67", "Se 1.66 4.81 -1.67", "Mo -1.68 -2.93 0.00", "Se 0.00 -3.82 1.66", "Se 0.00 -3.82 -1.66", "Mo 1.65 -2.88 0.00", "Se 3.30 -3.80 1.66", "Se 3.30 -3.80 -1.66", "Mo -3.33 -0.07 0.00", "Se -1.64 -0.98 1.59", "Se -1.64 -0.98 -1.59"], "landing_from_above": ["Cd 0.05 0.03 0.00", "Mo 3.39 -0.10 0.00", "Se 5.03 -0.99 1.67", "Se 5.03 -0.99 -1.67", "Se -3.30 1.91 1.64", "Se -3.30 1.91 -1.64", "Se 1.85 -1.09 1.72", "Se 1.84 -1.09 -1.72", "Mo -1.69 3.00 0.00", "Se -0.03 2.14 1.72", "Se -0.02 2.14 -1.72", "Mo 1.61 2.98 0.00", "Se 3.25 1.87 1.62", "Se 3.25 1.87 -1.63", "Se 1.66 4.85 1.67", "Se 1.66 4.85 -1.67", "Mo -1.71 -2.92 0.00", "Se 0.00 -3.81 1.64", "Se 0.00 -3.81 -1.64", "Mo 1.75 -2.97 0.00", "Se 3.37 -3.89 1.67", "Se 3.37 -3.89 -1.67", "Mo -3.38 -0.03 0.00", "Se -1.79 -1.03 1.72", "Se -1.78 -1.03 -1.71"]}, "run_times": ["relaxation with r²SCAN+rVV10 in our DFT code (3 atoms): 7 s on 8 vCPUs (AMD EPYC).", "starting structures, relaxed by the learned potential PET-MAD-S 1.6 (80 atoms): 45 s on 4 vCPUs (AMD EPYC).", "r²SCAN+rVV10 relaxations in our DFT code, with searches for lower electronic states, 27 runs (80 to 81 atoms): 198 to 1,265 s each on 16 vCPUs (AMD EPYC).", "a search for resting places and paths, by the learned potential PET-MAD-S 1.6 (81 atoms): 228 s on 8 vCPUs (AMD EPYC).", "single points in our DFT code, with searches for lower electronic states, by r²SCAN+rVV10, rev-vdW-DF2, RPBE, 3 runs (1 to 81 atoms): 18 to 1,484 s each on 16 vCPUs (AMD EPYC).", "HSE06+rVV10 single point in our DFT code, started from r²SCAN+rVV10's, with searches for lower electronic states, 3 runs (1 to 81 atoms): 13 to 81 s each on one H200.", "r²SCAN+rVV10 relaxation of the solid metal in our DFT code (2 atoms): 8 s on 8 vCPUs (AMD EPYC)."]}